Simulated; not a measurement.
{"formula": "CaLa2Au3", "space_group": "P4/mmm", "property": "Mössbauer parameters", "of": {"nucleus": "197Au"}, "method": {"name": "r²SCAN", "program": "dft", "known_error": "Those of linear gold(I) were 11 to 38% too small, and those of square-planar gold(III) up to 1.9 mm/s off, most of all where the measured one is near zero."}, "notes": ["Spin–orbit coupling is left out, which can move the gradients at and beside Au. In our tests it moved some heavy elements' by next to nothing, and Bi's in Bi₂Se₃ by over half.", "The line was fitted to shifts from −1.47 to +2.45 mm/s, so one outside that range may be further off."], "caution": "Some of these results are doubtful; see the notes after them.", "structure": {"cell": {"a": 3.723, "c": 11.215}, "sites": [["Ca", "1a", 0, 0, 0], ["La", "2g", 0, 0, 0.3272], ["Au", "1d", 0.5, 0.5, 0.5], ["Au", "2h", 0.5, 0.5, 0.1657]], "relaxed_in": "r²SCAN", "starting_structure": "a calculated one from the Alexandria database"}, "values": {"sites": {"Au1": {"isomer_shift_mm_per_s": null, "quadrupole_splitting_mm_per_s": -0.1}, "Au2": {"isomer_shift_mm_per_s": null, "quadrupole_splitting_mm_per_s": -0.03}}}, "ground_state": {"method": "r²SCAN", "program": "dft", "energy_above_hull_meV_per_atom": 55, "magnetic_order": "none"}, "notes_on_the_results": {"notes": ["The parameters are for atoms at rest. Velocities are for the γ ray of 77.3 keV. The splitting has the sign of eQVzz, for the ground level's tabulated quadrupole moment Q of +547 mb (Stone, IAEA, INDC(NDS)-0833, 2021). A site's number counts its element's sites in the structure's order.", "At Au1 the isomer shift comes out as +6.67 mm/s.", "At Au1, a coarser mesh of k-points changes the quadrupole splitting by 0.08 mm/s.", "So its gradient, in 10²¹ V/m², isn't given as a value: Vzz = −0.91 along c and η = 0.", "At Au2 the isomer shift comes out as +6.72 mm/s.", "At Au2, a coarser mesh of k-points changes the quadrupole splitting by 0.01 mm/s.", "So its gradient, in 10²¹ V/m², isn't given as a value: Vzz = −0.32 along c and η = 0.", "By Löwdin's projections in the DFT code, Au1's d orbitals hold 9.61 electrons, and dxy + dx²−y² − (dxz + dyz)/2 − dz² is 0.00, with z along the axis of Vzz; Au2's d orbitals hold 9.64 electrons, and dxy + dx²−y² − (dxz + dyz)/2 − dz² is −0.01, with z along the axis of Vzz. These counts move charge from anions to cations, so they compare only between sites with like neighbours, and to about 0.03 electron. A positive imbalance makes Vzz more positive, but uneven p orbitals, which aren't counted, often outweigh it.", "The isomer shift is against a source in Pt, from the density at the nucleus by a straight line that is fitted to the measured shifts of 12 sites. It misses those by nearly a fifth of their range, so the shift isn't given as a value."]}, "run_times": {"this_property": ["r²SCAN single point with electric field gradients (6 atoms, 2,420 k-points): 46 s on 4 vCPUs (Intel Xeon).", "r²SCAN single point with electric field gradients on a coarser k-mesh as a check (6 atoms, 1,152 k-points): 19 s on 4 vCPUs (Intel Xeon).", "r²SCAN single point (6 atoms, 588 k-points): 13 s on 4 vCPUs (AMD EPYC).", "Together these used 5.2 vCPU-minutes."]}}